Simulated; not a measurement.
{"formula": "CsPdCl3", "space_group": "Ibam", "property": "infrared spectrum", "method": {"name": "r²SCAN+rVV10, from the harmonic vibrations at Γ and the Born charges, with the response to a field in r²SCAN", "program": "dft", "known_error": "In our tests of r²SCAN on 200 measured infrared and Raman lines of 41 crystals, half of the frequencies were within 1.6% and nine in ten within 7%, soft ones worst, but no intensity was compared with a measurement."}, "notes": ["By symmetry, the optical modes are 9Ag + 10B1g + 5B2g + 6B3g, seen in Raman spectra alone; 5B1u + 8B2u + 9B3u, seen in infrared spectra alone; and 5Au, seen in neither.", "Only a few kinds of bond are examined in naming a mode's motion, so it may also stretch others.", "The lines are at their harmonic, transverse frequencies. Stability away from Γ wasn't calculated. Intensities are areas, averaged over directions and for a mole of the formula as it's written. A relative one has the largest as 100, and is null where symmetry forbids the line. Brackets give the direction of the field that is absorbed. Only the main shares of the kinetic energy are given.", "The remaining notes are on the crystal's structure and ground state.", "In our tests on compounds of Rh, Ir, Pd, Pt or Au with oxygen or a halogen, the gap in r²SCAN+rVV10 was typically 30 to 50% narrower than HSE06's, which may itself be too wide."], "caution": "Some of these results are doubtful; see the notes after them.", "values": {"infrared_active_lines": 22, "strongest_line_cm-1": 329, "its_intensity_km_per_mol": 101, "total_intensity_km_per_mol": 306, "highest_polar_longitudinal_frequency_cm-1": 349, "lines": [{"frequency_cm-1": 15, "symmetry": "Au", "relative_intensity": null, "raman_active": false, "kinetic_energy": "Pd 45%, Cl 36%, Cs 19%", "motion": "shifts Pd₂Cl₆ groups"}, {"frequency_cm-1": 21, "symmetry": "B3g", "relative_intensity": null, "raman_active": true, "kinetic_energy": "Cs 61%, Cl 25%"}, {"frequency_cm-1": 29, "symmetry": "B1u (∥ c)", "relative_intensity": 0, "raman_active": false, "kinetic_energy": "Cl 68%, Cs 21%", "motion": "bends Pd₂Cl₆ groups"}, {"frequency_cm-1": 41, "symmetry": "B2g", "relative_intensity": null, "raman_active": true, "kinetic_energy": "Cs 73%, Cl 18%"}, {"frequency_cm-1": 46, "symmetry": "B1u (∥ c)", "relative_intensity": 2, "raman_active": false, "kinetic_energy": "Cs 94%"}, {"frequency_cm-1": 47, "symmetry": "B3u (∥ a)", "relative_intensity": 2, "raman_active": false, "kinetic_energy": "Cl 38%, Pd 38%, Cs 24%", "motion": "shifts Pd₂Cl₆ groups"}, {"frequency_cm-1": 48, "symmetry": "B2u (∥ b)", "relative_intensity": 0, "raman_active": false, "kinetic_energy": "Pd 52%, Cl 45%", "motion": "shifts Pd₂Cl₆ groups"}, {"frequency_cm-1": 48, "symmetry": "B1g", "relative_intensity": null, "raman_active": true, "kinetic_energy": "Cs 61%, Cl 27%"}, {"frequency_cm-1": 48, "symmetry": "B3g", "relative_intensity": null, "raman_active": true, "kinetic_energy": "Cs 82%, Cl 16%"}, {"frequency_cm-1": 51, "symmetry": "Au", "relative_intensity": null, "raman_active": false, "kinetic_energy": "Cs 61%, Cl 33%"}, {"frequency_cm-1": 54, "symmetry": "B2g", "relative_intensity": null, "raman_active": true, "kinetic_energy": "Cl 74%, Pd 21%", "motion": "turns Pd₂Cl₆ groups"}, {"frequency_cm-1": 58, "symmetry": "Ag", "relative_intensity": null, "raman_active": true, "kinetic_energy": "Cs 80%"}, {"frequency_cm-1": 61, "symmetry": "B3u (∥ a)", "relative_intensity": 18, "raman_active": false, "kinetic_energy": "Cs 58%, Pd 23%, Cl 18%"}, {"frequency_cm-1": 62, "symmetry": "B2u (∥ b)", "relative_intensity": 19, "raman_active": false, "kinetic_energy": "Cs 51%, Pd 26%, Cl 23%"}, {"frequency_cm-1": 62, "symmetry": "B1g", "relative_intensity": null, "raman_active": true, "kinetic_energy": "Cs 82%"}, {"frequency_cm-1": 66, "symmetry": "B3g", "relative_intensity": null, "raman_active": true, "kinetic_energy": "Cl 84%", "motion": "turns Pd₂Cl₆ groups"}, {"frequency_cm-1": 71, "symmetry": "Ag", "relative_intensity": null, "raman_active": true, "kinetic_energy": "Cl 54%, Pd 28%, Cs 18%", "motion": "turns Pd₂Cl₆ groups"}, {"frequency_cm-1": 72, "symmetry": "B2g", "relative_intensity": null, "raman_active": true, "kinetic_energy": "Cl 55%, Pd 24%, Cs 21%", "motion": "turns Pd₂Cl₆ groups"}, {"frequency_cm-1": 73, "symmetry": "B3g", "relative_intensity": null, "raman_active": true, "kinetic_energy": "Pd 44%, Cs 41%"}, {"frequency_cm-1": 74, "symmetry": "Au", "relative_intensity": null, "raman_active": false, "kinetic_energy": "Cl 71%, Cs 15%", "motion": "bends Pd₂Cl₆ groups"}, {"frequency_cm-1": 78, "symmetry": "B1u (∥ c)", "relative_intensity": 15, "raman_active": false, "kinetic_energy": "Cs 43%, Cl 41%, Pd 16%"}, {"frequency_cm-1": 79, "symmetry": "B3u (∥ a)", "relative_intensity": 0, "raman_active": false, "kinetic_energy": "Cs 66%, Pd 18%, Cl 16%"}, {"frequency_cm-1": 86, "symmetry": "B1g", "relative_intensity": null, "raman_active": true, "kinetic_energy": "Cs 50%, Cl 30%, Pd 20%"}, {"frequency_cm-1": 90, "symmetry": "B1u (∥ c)", "relative_intensity": 0, "raman_active": false, "kinetic_energy": "Cl 97%", "motion": "bends Pd₂Cl₆ groups"}, {"frequency_cm-1": 102, "symmetry": "Au", "relative_intensity": null, "raman_active": false, "kinetic_energy": "Cl 94%", "motion": "bends Pd₂Cl₆ groups"}, {"frequency_cm-1": 114, "symmetry": "B2g", "relative_intensity": null, "raman_active": true, "kinetic_energy": "Cl 97%", "motion": "bends Pd₂Cl₆ groups"}, {"frequency_cm-1": 118, "symmetry": "B3g", "relative_intensity": null, "raman_active": true, "kinetic_energy": "Cl 98%", "motion": "bends Pd₂Cl₆ groups"}, {"frequency_cm-1": 119, "symmetry": "B2u (∥ b)", "relative_intensity": 7, "raman_active": false, "kinetic_energy": "Cl 92%", "motion": "bends Pd₂Cl₆ groups"}, {"frequency_cm-1": 122, "symmetry": "Ag", "relative_intensity": null, "raman_active": true, "kinetic_energy": "Cl 53%, Pd 44%", "motion": "bends Pd₂Cl₆ groups"}, {"frequency_cm-1": 123, "symmetry": "B3u (∥ a)", "relative_intensity": 5, "raman_active": false, "kinetic_energy": "Cl 86%", "motion": "bends Pd₂Cl₆ groups"}, {"frequency_cm-1": 127, "symmetry": "B1g", "relative_intensity": null, "raman_active": true, "kinetic_energy": "Cl 51%, Pd 44%", "motion": "bends Pd₂Cl₆ groups"}, {"frequency_cm-1": 127, "symmetry": "B2g", "relative_intensity": null, "raman_active": true, "kinetic_energy": "Cl 56%, Pd 43%", "motion": "bends Pd₂Cl₆ groups"}, {"frequency_cm-1": 131, "symmetry": "B3g", "relative_intensity": null, "raman_active": true, "kinetic_energy": "Cl 62%, Pd 35%", "motion": "bends Pd₂Cl₆ groups"}, {"frequency_cm-1": 146, "symmetry": "B1u (∥ c)", "relative_intensity": 15, "raman_active": false, "kinetic_energy": "Cl 60%, Pd 38%", "motion": "bends Pd₂Cl₆ groups"}, {"frequency_cm-1": 149, "symmetry": "Au", "relative_intensity": null, "raman_active": false, "kinetic_energy": "Cl 66%, Pd 33%", "motion": "bends Pd₂Cl₆ groups"}, {"frequency_cm-1": 150, "symmetry": "B1g", "relative_intensity": null, "raman_active": true, "kinetic_energy": "Cl 72%, Pd 27%", "motion": "bends Pd₂Cl₆ groups"}, {"frequency_cm-1": 153, "symmetry": "Ag", "relative_intensity": null, "raman_active": true, "kinetic_energy": "Cl 70%, Pd 30%", "motion": "bends Pd₂Cl₆ groups"}, {"frequency_cm-1": 178, "symmetry": "B3u (∥ a)", "relative_intensity": 1, "raman_active": false, "kinetic_energy": "Cl 95%", "motion": "bends Pd₂Cl₆ groups"}, {"frequency_cm-1": 184, "symmetry": "B2u (∥ b)", "relative_intensity": 0, "raman_active": false, "kinetic_energy": "Cl 95%", "motion": "bends Pd₂Cl₆ groups"}, {"frequency_cm-1": 187, "symmetry": "Ag", "relative_intensity": null, "raman_active": true, "kinetic_energy": "Cl 84%, Pd 16%", "motion": "bends Pd₂Cl₆ groups"}, {"frequency_cm-1": 187, "symmetry": "B1g", "relative_intensity": null, "raman_active": true, "kinetic_energy": "Cl 82%, Pd 18%", "motion": "bends Pd₂Cl₆ groups"}, {"frequency_cm-1": 266, "symmetry": "B3u (∥ a)", "relative_intensity": 0, "raman_active": false, "kinetic_energy": "Cl 97%", "motion": "stretches Pd–Cl"}, {"frequency_cm-1": 271, "symmetry": "Ag", "relative_intensity": null, "raman_active": true, "kinetic_energy": "Cl 97%", "motion": "stretches Pd–Cl antisymmetrically"}, {"frequency_cm-1": 271, "symmetry": "B1g", "relative_intensity": null, "raman_active": true, "kinetic_energy": "Cl 96%", "motion": "stretches Pd–Cl antisymmetrically"}, {"frequency_cm-1": 274, "symmetry": "B2u (∥ b)", "relative_intensity": 0, "raman_active": false, "kinetic_energy": "Cl 96%", "motion": "stretches Pd–Cl"}, {"frequency_cm-1": 297, "symmetry": "B1g", "relative_intensity": null, "raman_active": true, "kinetic_energy": "Cl 95%", "motion": "stretches Pd–Cl symmetrically"}, {"frequency_cm-1": 300, "symmetry": "Ag", "relative_intensity": null, "raman_active": true, "kinetic_energy": "Cl 90%", "motion": "stretches Pd–Cl symmetrically"}, {"frequency_cm-1": 304, "symmetry": "B2u (∥ b)", "relative_intensity": 0, "raman_active": false, "kinetic_energy": "Cl 95%", "motion": "stretches Pd–Cl"}, {"frequency_cm-1": 307, "symmetry": "B3u (∥ a)", "relative_intensity": 4, "raman_active": false, "kinetic_energy": "Cl 94%", "motion": "stretches Pd–Cl"}, {"frequency_cm-1": 329, "symmetry": "B3u (∥ a)", "relative_intensity": 100, "raman_active": false, "kinetic_energy": "Cl 64%, Pd 36%", "motion": "stretches Pd–Cl"}, {"frequency_cm-1": 329, "symmetry": "Ag", "relative_intensity": null, "raman_active": true, "kinetic_energy": "Cl 67%, Pd 33%", "motion": "stretches Pd–Cl"}, {"frequency_cm-1": 330, "symmetry": "B2u (∥ b)", "relative_intensity": 76, "raman_active": false, "kinetic_energy": "Cl 61%, Pd 39%", "motion": "stretches Pd–Cl"}, {"frequency_cm-1": 332, "symmetry": "B1g", "relative_intensity": null, "raman_active": true, "kinetic_energy": "Cl 66%, Pd 34%", "motion": "stretches Pd–Cl"}, {"frequency_cm-1": 335, "symmetry": "B2u (∥ b)", "relative_intensity": 5, "raman_active": false, "kinetic_energy": "Cl 63%, Pd 37%", "motion": "stretches Pd–Cl"}, {"frequency_cm-1": 338, "symmetry": "B3u (∥ a)", "relative_intensity": 32, "raman_active": false, "kinetic_energy": "Cl 61%, Pd 39%", "motion": "stretches Pd–Cl"}, {"frequency_cm-1": 350, "symmetry": "B1g", "relative_intensity": null, "raman_active": true, "kinetic_energy": "Cl 71%, Pd 29%", "motion": "stretches Pd–Cl"}, {"frequency_cm-1": 353, "symmetry": "Ag", "relative_intensity": null, "raman_active": true, "kinetic_energy": "Cl 71%, Pd 29%", "motion": "stretches Pd–Cl"}]}, "structure": {"cell": {"a": 10.597, "b": 13.689, "c": 8.204}, "sites": [["Cs", "8g", 0, 0.1767, 0.25], ["Pd", "8j", 0.1462, 0.4487, 0], ["Cl", "8j", 0.062, 0.6064, 0], ["Cl", "8j", 0.1522, 0.0065, 0], ["Cl", "8j", 0.2215, 0.292, 0]], "relaxed_in": "r²SCAN+rVV10", "starting_structure": "a calculated one from the Materials Project"}, "ground_state": {"method": "r²SCAN+rVV10", "program": "dft", "energy_above_hull_meV_per_atom": 48, "magnetic_order": "none"}, "notes_on_the_results": {"notes": ["The Born charges, as means over directions and each element's atoms, are 1.41 for Cs, 1.07 for Pd and −0.83 for Cl. A line's dipole needn't follow from the mean Born charges, since their principal values run from 0.14 to 1.86 for Pd and from −1.64 to −0.25 for Cl.", "The lowest vibration at Γ, at 15 cm⁻¹, is too near zero to tell whether the crystal would distort.", "The remaining notes are on the crystal's structure and ground state.", "The crystal lies 48 meV per atom above another structure of this formula, one from the Materials Project in space group Pm-3m."]}, "run_times": {"this_property": ["r²SCAN+rVV10 finite-difference Γ-point phonons with their ground state (20 atoms, 32 k-points): 2.4 min on 16 vCPUs (Intel Xeon).", "r²SCAN DFPT permittivity and Born charges with their ground state (20 atoms, 32 k-points, further k-points of its own for the field's response): 30 s on 16 vCPUs (AMD EPYC).", "Together these used 46 vCPU-minutes."]}}